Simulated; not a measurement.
{"material": "amorphous Nb₀.₉Ga₀.₁O₂.₄ on GaN", "family": "amorphous insulators on GaN and silicon carbide", "design": {"channel": "GaN", "host": "Nb", "guest": "Ga", "share": 0.1, "nitrogen": 0}, "what": "one cell of amorphous Nb₀.₉Ga₀.₁O₂.₄", "formula": "Ga3Nb27O72", "method": "Quenched from the melt with the learned potential PET-MAD, which also gave the vibrations, and relaxed with its cell in r²SCAN (our DFT code). The gap with vibrations is from one snapshot, so its difference from the gap at rest is noisy. A gap is at Γ. It passes over one filled level for every 20 anions, and up to as many empty ones that are spread over fewer than ten atoms. Our DFT code is version 0.2.0, and VASP is version 6.6.1, in our patched build r10. PET-MAD gives forces in two ways, as the gradient of its energy and by a quicker direct prediction, which needn't agree with it. This cell was quenched with the gradient, and the glasses in the method's own check against measurements with the direct forces. The optical permittivity is from r²SCAN in VASP.", "check_against_measurements": {"summary": "Barriers for holes were compared with 18 photoemission values from three groups, mostly of simple oxides on GaN. A change of insulator within one group's values was 0.63 eV off, against 1.03 eV for predicting no change, but among the metal oxides alone it was hardly better than predicting no change. Barriers for electrons failed the same check (1.6 eV off, no better than no change), and oxynitrides, the interface's own dipole and the other properties are unchecked.", "properties": {"barrier for holes": {"bar": "missed, with an error in a change of 0.63 eV, where 0.5 was allowed and predicting no change gives 1.03", "least_change_taken_as_resolved": "0.65 eV"}}, "failed": {"barrier for electrons": "an error in a change of 1.63 eV, against a bar of 0.50 and 1.60 for predicting no change"}}, "known_limit": "Against 12 measured cases on GaN and SiC, ten of this method's conduction edges were within about 0.8 eV, as often high as low. MgO's was about 3 eV too low, and that of an oxide of Al and Ti 1.5 eV too high. So a change in the barrier for electrons between insulators was no better than predicting none.", "caveats": ["By our own rule, a cell is partly crystallised if its cations' strongest Bragg peak is over half a perfect crystal's. Glassy ones have 0.15 to 0.4 of it, and some lie between.", "The hybrid's gaps of these glasses can miss those of real films by about 2 eV either way. Silica's is 9.9 eV against a measured 8.9 (Afanas'ev and Stesmans, 2000), and MgO's barriers on GaN are 2.3 eV for holes and 0.1 for electrons, against a measured 1.2 and 2.8 (Supardan and colleagues, 2019)."], "quench_ps": 13.8, "partly_crystallised": false, "density_g_cm3": 3.842, "optical_permittivity_zz": 4.022, "gap_ev": {"r2scan": 3.498, "hse06": 4.525, "dielectric_dependent_pbe0": 5.275, "dielectric_dependent_pbe0_with_vibrations": 4.812}, "cations": {"Ga": {"anions_around": 4.333, "median_bond_angstrom": 1.846}, "Nb": {"anions_around": 5.259, "median_bond_angstrom": 1.935}}, "largest_force_left_ev_angstrom": 0.028, "structure_from_learned_potential": {"lattice_angstrom": [[11.874, 0.0, 0.0], [0.0, 11.874, 0.0], [0.0, 0.0, 11.874]], "sites_fractional": [["O", 0.2331, 0.2398, 0.9595], ["Nb", 0.0168, 0.7904, 0.254], ["Nb", 0.2432, 0.1988, 0.2688], ["Nb", 0.2784, 0.7991, 0.2284], ["O", 0.239, 0.0521, 0.6164], ["O", 0.087, 0.2124, 0.5375], ["O", 0.8907, 0.5807, 0.6368], ["Nb", 0.0564, 0.5829, 0.6614], ["Nb", 0.1222, 0.1257, 0.9833], ["O", 0.0019, 0.8427, 0.4048], ["O", 0.2977, 0.4496, 0.8253], ["O", 0.6602, 0.5364, 0.6961], ["Nb", 0.5157, 0.071, 0.8339], ["Nb", 0.317, 0.9895, 0.4793], ["O", 0.9118, 0.4936, 0.0319], ["O", 0.7063, 0.4833, 0.4967], ["O", 0.6188, 0.9988, 0.191], ["O", 0.4952, 0.3641, 0.7295], ["Nb", 0.0716, 0.8277, 0.5538], ["O", 0.9942, 0.0749, 0.0717], ["Nb", 0.4804, 0.0386, 0.138], ["Ga", 0.4845, 0.2003, 0.4002], ["O", 0.433, 0.3382, 0.9643], ["O", 0.6989, 0.8886, 0.3595], ["O", 0.3856, 0.6864, 0.2476], ["O", 0.4768, 0.5164, 0.5533], ["O", 0.219, 0.8513, 0.5329], ["O", 0.3179, 0.3584, 0.5946], ["O", 0.8394, 0.0993, 0.2437], ["Nb", 0.5287, 0.8256, 0.638], ["O", 0.2323, 0.0855, 0.387], ["O", 0.3285, 0.9032, 0.3337], ["Nb", 0.3871, 0.4286, 0.459], ["O", 0.7094, 0.2856, 0.6415], ["O", 0.4297, 0.9271, 0.8894], ["O", 0.7795, 0.2044, 0.0258], ["O", 0.2234, 0.5926, 0.6763], ["Nb", 0.7181, 0.0467, 0.3269], ["O", 0.4338, 0.7153, 0.6994], ["O", 0.923, 0.1583, 0.6676], ["O", 0.1188, 0.8811, 0.1898], ["O", 0.4149, 0.1361, 0.2392], ["Nb", 0.5935, 0.409, 0.6185], ["O", 0.0702, 0.6564, 0.5069], ["O", 0.2625, 0.5075, 0.4117], ["O", 0.7955, 0.6899, 0.4377], ["Nb", 0.8173, 0.1997, 0.5687], ["O", 0.6223, 0.1663, 0.3392], ["O", 0.0777, 0.0952, 0.8317], ["Ga", 0.132, 0.5809, 0.3899], ["O", 0.0463, 0.7413, 0.6913], ["O", 0.8587, 0.8055, 0.2158], ["Nb", 0.103, 0.1135, 0.6706], ["O", 0.8759, 0.3331, 0.8483], ["O", 0.2622, 0.7556, 0.0732], ["O", 0.4472, 0.8699, 0.5201], ["O", 0.1139, 0.2731, 0.3232], ["O", 0.1413, 0.4484, 0.9992], ["O", 0.0347, 0.9682, 0.6168], ["Nb", 0.3373, 0.6183, 0.7818], ["O", 0.1665, 0.7109, 0.3092], ["O", 0.4416, 0.081, 0.487], ["O", 0.8025, 0.5726, 0.2454], ["O", 0.0109, 0.6422, 0.1841], ["O", 0.2004, 0.9738, 0.962], ["Nb", 0.7397, 0.7421, 0.305], ["Nb", 0.3054, 0.8642, 0.9629], ["Nb", 0.7486, 0.6039, 0.5783], ["O", 0.1881, 0.2459, 0.7317], ["O", 0.7719, 0.0745, 0.4823], ["O", 0.5285, 0.3198, 0.4938], ["Nb", 0.9266, 0.5056, 0.1999], ["O", 0.6567, 0.39, 0.9047], ["O", 0.5604, 0.9597, 0.7198], ["Nb", 0.0403, 0.335, 0.4534], ["O", 0.3854, 0.9129, 0.1139], ["Nb", 0.2818, 0.387, 0.0282], ["O", 0.4746, 0.5753, 0.8681], ["O", 0.9079, 0.3362, 0.196], ["Nb", 0.8983, 0.1959, 0.1195], ["O", 0.2746, 0.7353, 0.8608], ["O", 0.6515, 0.1492, 0.8296], ["Nb", 0.4891, 0.5707, 0.2021], ["O", 0.0232, 0.4794, 0.3389], ["O", 0.5037, 0.1023, 0.9985], ["O", 0.4794, 0.4719, 0.3155], ["O", 0.4088, 0.1632, 0.7761], ["O", 0.6579, 0.7485, 0.5997], ["O", 0.3542, 0.2851, 0.3751], ["Nb", 0.3277, 0.3153, 0.7432], ["O", 0.599, 0.5195, 0.0923], ["O", 0.0735, 0.4441, 0.5602], ["O", 0.2739, 0.3329, 0.1699], ["Nb", 0.9886, 0.4124, 0.925], ["Nb", 0.5319, 0.4603, 0.9595], ["Ga", 0.7414, 0.2645, 0.8844], ["O", 0.3857, 0.5147, 0.0807], ["O", 0.0159, 0.2653, 0.0053], ["O", 0.1979, 0.1219, 0.1436], ["O", 0.6049, 0.6838, 0.2499], ["O", 0.8856, 0.2994, 0.4637], ["O", 0.0372, 0.5028, 0.8004]]}, "structure_after_r2scan": {"lattice_angstrom": [[12.017, -0.118, -0.156], [-0.118, 11.718, -0.222], [-0.156, -0.222, 11.884]], "sites_fractional": [["O", 0.2312, 0.2367, 0.9559], ["Nb", 0.0206, 0.7912, 0.2555], ["Nb", 0.2422, 0.1989, 0.2668], ["Nb", 0.2776, 0.7978, 0.2263], ["O", 0.2347, 0.0606, 0.6102], ["O", 0.0806, 0.2067, 0.5247], ["O", 0.895, 0.5794, 0.6315], ["Nb", 0.0582, 0.5805, 0.6625], ["Nb", 0.1203, 0.1238, 0.9783], ["O", 0.0053, 0.8391, 0.4075], ["O", 0.2992, 0.4488, 0.8271], ["O", 0.6709, 0.5386, 0.7033], ["Nb", 0.5084, 0.0725, 0.838], ["Nb", 0.3164, 0.9931, 0.4778], ["O", 0.9169, 0.4913, 0.0293], ["O", 0.6979, 0.487, 0.4977], ["O", 0.6123, 0.9966, 0.1931], ["O", 0.4961, 0.3649, 0.7338], ["Nb", 0.0757, 0.8247, 0.5567], ["O", 0.9959, 0.0714, 0.0702], ["Nb", 0.4777, 0.0399, 0.1386], ["Ga", 0.4839, 0.2018, 0.3985], ["O", 0.4285, 0.3357, 0.9591], ["O", 0.7056, 0.8895, 0.3559], ["O", 0.3872, 0.6876, 0.2441], ["O", 0.4762, 0.5193, 0.5689], ["O", 0.2197, 0.8542, 0.5328], ["O", 0.3212, 0.3562, 0.597], ["O", 0.8338, 0.1025, 0.2381], ["Nb", 0.5265, 0.8236, 0.6379], ["O", 0.2328, 0.0845, 0.3809], ["O", 0.3348, 0.9058, 0.3322], ["Nb", 0.3877, 0.4316, 0.4651], ["O", 0.7092, 0.2883, 0.6424], ["O", 0.4169, 0.9304, 0.8919], ["O", 0.7834, 0.1966, 0.0162], ["O", 0.2241, 0.5852, 0.675], ["Nb", 0.7188, 0.0487, 0.3249], ["O", 0.4323, 0.7174, 0.7019], ["O", 0.9265, 0.1696, 0.665], ["O", 0.1226, 0.8835, 0.1962], ["O", 0.4189, 0.1405, 0.2431], ["Nb", 0.5943, 0.4112, 0.6278], ["O", 0.0732, 0.6536, 0.508], ["O", 0.2654, 0.5112, 0.4183], ["O", 0.7989, 0.6941, 0.4441], ["Nb", 0.8189, 0.2075, 0.5676], ["O", 0.6232, 0.1659, 0.3476], ["O", 0.0786, 0.0951, 0.8255], ["Ga", 0.1374, 0.5817, 0.39], ["O", 0.0557, 0.7407, 0.6955], ["O", 0.8636, 0.8031, 0.219], ["Nb", 0.1003, 0.1179, 0.6639], ["O", 0.8719, 0.3335, 0.8461], ["O", 0.2549, 0.7531, 0.0714], ["O", 0.4434, 0.8735, 0.5243], ["O", 0.1101, 0.2675, 0.3127], ["O", 0.1435, 0.4468, 0.9986], ["O", 0.0337, 0.9667, 0.6187], ["Nb", 0.3407, 0.6137, 0.7796], ["O", 0.1697, 0.7107, 0.3098], ["O", 0.4388, 0.0887, 0.4907], ["O", 0.8083, 0.5733, 0.246], ["O", 0.0134, 0.6412, 0.1803], ["O", 0.1896, 0.9661, 0.9568], ["Nb", 0.7482, 0.7393, 0.3084], ["Nb", 0.2974, 0.862, 0.9617], ["Nb", 0.7501, 0.6069, 0.5815], ["O", 0.1828, 0.2528, 0.7293], ["O", 0.7785, 0.0769, 0.4805], ["O", 0.5271, 0.3251, 0.4954], ["Nb", 0.9293, 0.5042, 0.1976], ["O", 0.6557, 0.3921, 0.9096], ["O", 0.5567, 0.9543, 0.7312], ["Nb", 0.0381, 0.3316, 0.445], ["O", 0.3796, 0.9133, 0.113], ["Nb", 0.2828, 0.3887, 0.0291], ["O", 0.4766, 0.5779, 0.8723], ["O", 0.9102, 0.3344, 0.1909], ["Nb", 0.8992, 0.1896, 0.1142], ["O", 0.2729, 0.7266, 0.86], ["O", 0.6399, 0.1548, 0.8293], ["Nb", 0.4906, 0.5709, 0.2094], ["O", 0.0285, 0.4784, 0.3334], ["O", 0.5047, 0.1053, 0.0029], ["O", 0.4755, 0.4762, 0.3234], ["O", 0.4012, 0.1596, 0.7751], ["O", 0.6545, 0.7467, 0.5998], ["O", 0.3514, 0.2862, 0.3784], ["Nb", 0.3282, 0.3123, 0.7437], ["O", 0.595, 0.5125, 0.1002], ["O", 0.0753, 0.4408, 0.5547], ["O", 0.2754, 0.3334, 0.169], ["Nb", 0.9913, 0.4094, 0.922], ["Nb", 0.5296, 0.4594, 0.96], ["Ga", 0.7392, 0.2669, 0.8837], ["O", 0.3865, 0.5162, 0.08], ["O", 0.0157, 0.2621, 0.0005], ["O", 0.205, 0.1183, 0.1366], ["O", 0.6088, 0.6816, 0.2573], ["O", 0.8837, 0.3044, 0.461], ["O", 0.0375, 0.4997, 0.7977]]}, "run_times": ["r²SCAN and HSE06 on the channel's crystal in our DFT code (4 atoms): 11 s on 16 vCPUs (Intel Xeon).", "melt and quench of the insulator on the channel with PET-MAD, 10 runs (279 atoms): 585 to 1,452 s each on 16 vCPUs (AMD EPYC, Intel Xeon).", "r²SCAN relaxation of the stack in our DFT code, 10 runs (369 atoms): 603 to 1,442 s each on 16 vCPUs (Intel Xeon).", "melt, quench and vibrations of the glass with PET-MAD, on its energy's gradient, 6 runs (102 atoms): 3,285 to 3,329 s each on 4 vCPUs (AMD EPYC).", "r²SCAN relaxation of the glass in our DFT code, 6 runs (102 atoms): 168 to 467 s each on 16 vCPUs (AMD EPYC, Intel Xeon).", "levels of the glass in our DFT code, once with HSE06 and twice with dielectric-dependent PBE0, 6 runs (102 atoms): 267 to 766 s each on 16 vCPUs (AMD EPYC, Intel Xeon)."]}